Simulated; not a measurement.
{"formula": "ZnSiN2", "space_group": "Pna2_1", "property": "core-level shift in X-ray photoemission", "of": {"line": "N 1s", "reference": "TiN, in space group 225"}, "method": {"name": "r²SCAN without spin–orbit coupling, with a core electron taken out of one atom in a supercell of 64 atoms, and the valence electrons relaxed (ΔSCF). Our own script subtracts the reference crystal's result", "program": "VASP 6.6.1, with our DFT code and pydefect 0.10.1 for a charged supercell's images", "known_error": "In our tests on 31 lines of mostly covalent crystals with a gap and no oxygen or halogen, it missed the measured shifts by 0.3 eV on average, usually too high, and by about 0.9 in diamond, AlN and ZnS, while in ionic oxides most shifts were about 1 eV too high."}, "notes": ["The hole leaves the supercell charged. The screening part includes a correction of +0.50 eV for its periodic images, with the electrons' permittivity of 4.7 to 4.9 that our DFT code gives in r²SCAN.", "Counted from the valence band's top, as the known error's measurements of such crystals are too, a shift tells as much of that top as of the atom's charge. Counted from the Fermi level, as most spectra are, the line would lie higher by up to that top's real distance from the conduction band. The top is r²SCAN's, whose error differs between kinds of state, so a small shift between two crystals with unlike tops may be the functional's.", "The sites of N are numbered as the structure lists them, and a value without a site is the mean over its atoms.", "A positive shift is a higher binding energy than the reference's. The initial-state part is from the level's depth in the ground state, and the screening part is positive where the hole is screened less well than in the reference. Satellites, vibrations and surfaces are left out.", "The level's depth is from the crystal's own cell, and the screening part from two runs of the supercell with the same settings, with the hole and without. There the hole's atom is a species of its own, and the others may have softer PAW files.", "The reference was calculated at its measured structure.", "The remaining notes are on the crystal's structure and ground state.", "The gap in r²SCAN is typically 20 to 30% too narrow, by our tests."], "values": {"binding_energy_from_the_valence_band_top_eV": 395.58, "binding_energy_shift_eV": -1.59, "initial_state_part_eV": -2.96, "screening_part_eV": 1.37, "binding_energy_from_the_valence_band_top_by_site_eV": {"N1": 395.55, "N2": 395.61}, "binding_energy_shift_by_site_eV": {"N1": -1.62, "N2": -1.56}, "initial_state_part_by_site_eV": {"N1": -3.02, "N2": -2.9}, "screening_part_by_site_eV": {"N1": 1.39, "N2": 1.34}, "counted_from": "the valence band's top", "reference_counted_from": "the Fermi level"}, "structure": {"cell": {"a": 5.235, "b": 6.254, "c": 5.022}, "sites": [["Zn", "4a", 0.0836, 0.1245, 0], ["Si", "4a", 0.0727, 0.6251, 0.001], ["N", "4a", 0.0555, 0.5988, 0.3469], ["N", "4a", 0.1077, 0.1519, 0.4055]], "relaxed_in": "r²SCAN", "starting_structure": "a calculated one from the Materials Project"}, "ground_state": {"method": "r²SCAN", "program": "our DFT code", "energy_above_hull_meV_per_atom": 0, "magnetic_order": "none"}, "run_times": {"this_property": ["Our DFT code, r²SCAN DFPT permittivity and Born charges with their ground state (16 atoms, 72 k-points, further k-points of its own for the field's response): 11 s on 16 vCPUs (AMD EPYC).", "pydefect, image-charge correction: 1 s on 4 vCPUs (AMD EPYC).", "Its runs, timed or not, include those on its reference."]}}